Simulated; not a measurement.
{"formula": "IrF3", "space_group": "R-3c", "property": "self-trapping of a carrier as a small polaron", "of": {"carrier": "hole"}, "method": {"name": "r²SCAN supercell at one k-point, searched from several distortions in PBEsol, with the carrier's self-interaction avoided by taking its energy from an orbital of the distorted, neutral cell and its forces from a run with a twentieth of it", "program": "VASP 6.6.1, with our DFT code for the permittivities", "known_error": "In 34 cases in oxides and halides, of which only three were free holes, it agreed with measurement on whether a carrier traps itself."}, "notes": ["The values leave out spin–orbit coupling.", "The remaining notes are on the crystal's structure and ground state.", "In our tests on compounds of Rh, Ir, Pd, Pt or Au with oxygen or a halogen, the gap in r²SCAN was typically 30 to 50% narrower than HSE06's, which may itself be too wide."], "caution": "Some of these results are doubtful; see the notes after them.", "structure": {"cell": {"a": 4.94, "c": 13.723}, "sites": [["Ir", "6b", 0, 0, 0], ["F", "18e", 0.3301, 0, 0.25]], "relaxed_in": "r²SCAN", "starting_structure": "a measured one from the Crystallography Open Database"}, "values": {"trapping_energy_eV": 0.0}, "ground_state": {"method": "r²SCAN", "program": "our DFT code", "energy_above_hull_meV_per_atom": 0, "magnetic_order": "none"}, "notes_on_the_results": {"notes": ["The supercell has 64 atoms, and its images lie 9.9 Å apart. In that cell, at one mean-value k-point, away from Γ, VASP relaxed five starting distortions with PBEsol, in which none bound the hole, and then the likeliest of them with r²SCAN. In r²SCAN, at that k-point, the undistorted cell's highest filled orbital is 79% on Ir and 21% on F, counting only what lies within spheres about the atoms.", "No self-trapped hole was found. From the likeliest starting structure it spread too far to count as localised in both functionals, even when the forces that it exerts on the atoms were artificially increased. So the trapping energy is given as 0. A large polaron, wider than the cell, isn't ruled out.", "A starting distortion around a single atom was calculated for Ir and F. Much of the valence-band top lies on Ir."]}, "run_times": {"this_property": ["Our DFT code, r²SCAN single point (8 atoms, 100 k-points): 5 s on 4 vCPUs (AMD EPYC).", "Our DFT code, r²SCAN DFPT Γ-point phonons, permittivity and Born charges with their ground state (8 atoms, 196 k-points, further k-points of its own for the field's response): 24 s on 16 vCPUs (Intel Xeon).", "pydefect, finite-size charge corrections, 3 runs: 3 to 4 s each on 4 vCPUs (AMD EPYC), summing to 10 s."]}}